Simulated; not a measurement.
{"formula": "Li2IrO3", "space_group": "C2/m", "property": "the optical frequencies, with the atoms that move in each", "method": {"name": "lattice dynamics at Γ, starting from the crystal as relaxed in AM05", "program": "VASP 6.6.1", "run_in": "AM05", "as_run": ["VASP calculated the vibrations at Γ from displacements in AM05, for the relaxed crystal."], "in_general": "The harmonic frequencies at the zone centre of the primitive cell are calculated in the ground state's own method and magnetic order, for a metal or an insulator. They leave out the longitudinal shift, anharmonicity and the rest of the zone, so they can't show that a crystal is stable. Against 15 or more crystals' measurements, r²SCAN's and HSE06's highest frequency was typically 2 or 3% off, more if soft. Our DFT code gives the force constants, or VASP the forces on displaced atoms, from which our own scripts take them. The scripts impose the crystal's symmetry and the acoustic sum rule, and find the modes."}, "notes": ["VASP calculated the vibrations at Γ from displacements in AM05, for the relaxed crystal."], "values": {"lowest_optical_vibration_at_Γ_in_cm⁻¹": 60, "highest_vibration_at_Γ_without_the_longitudinal_shift_in_cm⁻¹": 672}, "structure": {"cell": {"a": 5.299, "b": 8.406, "c": 5.161, "beta": 110.44}, "sites": [["Li", "2a", 0, 0, 0], ["Li", "2d", 0, 0.5, 0.5], ["Li", "4g", 0, 0.3374, 0], ["Ir", "4h", 0, 0.1553, 0.5], ["O", "4i", 0.2579, 0, 0.7594], ["O", "8j", 0.2567, 0.175, 0.282]], "relaxed_in": "AM05", "starting_structure": "a calculated one from the Open Quantum Materials Database"}, "notes_on_the_results": {"notes": ["Optical vibrations at Γ in cm⁻¹, each with the element that has the largest share of its kinetic energy: 60 (95% Li), 149 (60% Ir), 192 (88% Li), 215 (63% Li), 223 (90% Ir), 226 (94% Li), 243 (77% O), 245 (98% O), 254 (93% Ir), 288 (58% Li), 308 (94% O), 311 (54% Li), 334 (88% Li), 338 (88% Li), 367 (83% O), 371 (85% Li), 399 (76% Li), 402 (90% Li), 413 (93% O), 427 (80% Li), 465 (77% Li), 479 (91% O), 487 (73% O), 498 (69% O), 506 (93% O), 529 (99% O), 529 (97% O), 535 (90% O), 538 (81% O), 558 (96% O), 577 (94% O), 641 (90% O), 672 (99% O). In a polar crystal these are the transverse frequencies.", "Each element's frequency in cm⁻¹, if one of its atoms moved in every primitive cell, all in step, with the other atoms held, as a root mean square over sites and directions: Li 334, Ir 237 and O 471. The root mean square of all the frequencies at Γ, with the three acoustic ones as zero, is 397 cm⁻¹."]}, "run_times": {"this_calculation": ["VASP, AM05 forces in one displaced cell for Γ phonons, 26 runs (12 atoms, 392 k-points): 75 s to 4.8 min each on 16 vCPUs, summing to 77 min."]}}